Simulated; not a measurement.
{"formula": "RhPtGa4", "space_group": "I4_1/amd", "property": "relaxed structure and formation energy", "method": {"name": "r²SCAN", "program": "dft", "known_error": "On alloys and other crystals with few anions or none in our tests, it missed measured formation enthalpies by 0.05 eV per atom and volumes by 1.5% on average. Its competing phases and elements may have used any of our builds. Put on one zero, their energies agreed within 0.13 meV per atom in nine of ten, but about one magnetic run in fifty ended in another state."}, "notes": ["A learned potential took the relaxation's first steps, and DFT finished it. No distortion of lower symmetry was looked for, except any that an order of spins or orbitals brings, so the crystal may be unstable against one.", "The values with spin–orbit coupling rest on a further run, with no atom moved. All the others leave it out.", "The hull is built from a list of measured and predicted phases of these elements, in the same method. Most of those were relaxed by a learned potential and then loosely by DFT, which in a few left the potential's cell as it was.", "In our tests the cohesive energies of 22 transition metals missed by 0.4 eV per atom on average, and a compound carries its elements' errors in proportion.", "The states at the Fermi level are averaged over about 0.1 eV.", "The formation energy is relative to fcc Rh, fcc Pt and α-Ga.", "Our list of phases has no other structure of this formula, so none was compared."], "structure": {"origin_choice": 2, "cell": {"a": 5.896, "c": 11.767}, "sites": [["Rh", "4a", 0, 0.75, 0.125], ["Pt", "4b", 0, 0.25, 0.375], ["Ga", "16f", 0.2421, 0, 0]], "relaxed_in": "r²SCAN", "before_relaxation": {"source": "a calculated one from the Alexandria database", "space_group": "Fddd", "origin_choice": 2, "cell": {"a": 8.401, "b": 8.498, "c": 11.845}, "sites": [["Rh", "8a", 0.125, 0.125, 0.125], ["Pt", "8b", 0.125, 0.125, 0.625], ["Ga", "32h", 0.1213, 0.3713, 0.2484]]}}, "values": {"formation_energy_eV_per_atom": -0.553, "energy_above_hull_meV_per_atom": 52, "cohesive_energy_eV_per_atom": 4.3, "band_gap_eV": 0.0, "states_at_fermi_level_per_eV_per_atom": 0.39, "unenhanced_sommerfeld_coefficient_mJ_per_K2_per_mol_of_atoms": 0.93, "density_g_per_cm3": 9.37, "volume_Å3_per_atom": 17.04, "magnetic_order": "none", "formation_energy_with_spin_orbit_eV_per_atom": -0.544, "band_gap_with_spin_orbit_eV": 0.0, "states_at_fermi_level_with_spin_orbit_per_eV_per_atom": 0.4, "dimensions_of_bonding": 3, "is_polar": false, "nearest_neighbours_Å": {"Rh–Ga": 2.52, "Pt–Ga": 2.58}, "neighbours": {"Rh": "8 Ga at 2.52 Å [cube]", "Pt": "8 Ga at 2.58 Å [cube]", "Ga": "2 Rh at 2.52 Å, 2 Pt at 2.58 Å and 6 Ga at 2.86 to 3.04 Å"}, "lowest_mixture_of_other_formulas": [{"formula": "PtGa2", "space_group": "Fm-3m", "share_of_atoms": 0.5, "formation_energy_eV_per_atom": -0.63, "structure_is_from": "the Materials Project"}, {"formula": "RhGa2", "space_group": "Pnma", "share_of_atoms": 0.5, "formation_energy_eV_per_atom": -0.578, "structure_is_from": "OQMD"}], "energy_above_that_mixture_meV_per_atom": 52}, "notes_on_the_results": {"notes": ["The crystal's relaxation began in space group Fddd with 12 atoms in the primitive cell, and ended within 0.03 Å of the higher symmetry of space group I4_1/amd.", "No lower state came from starting with parallel or opposed spins."]}, "run_times": {"relaxation_and_ground_state": ["The learned potential PET-MAD, first guess at the structure, which DFT may not use (12 atoms): 16 s on 4 vCPUs (AMD EPYC).", "r²SCAN single point, 7 runs (12 atoms): from 16 s (144 k-points, light settings) to 39 s (144 k-points, spin-polarised, light settings) on 4 vCPUs (Intel Xeon), summing to 3.2 min.", "r²SCAN single point, 4 runs (24 atoms, spin-polarised, light settings): from 27 s (72 k-points) to 64 s (108 k-points) on 16 vCPUs, summing to 3.0 min.", "r²SCAN relaxation, 2 runs (12 atoms): 21 s (432 k-points, 3 steps) and 22 s (200 k-points, 6 steps) on 16 vCPUs (Intel Xeon).", "r²SCAN single point with band energies (12 atoms, 245 k-points, bands at 183 k-points): 17 s on 16 vCPUs (Intel Xeon).", "r²SCAN single point with density of states (12 atoms, 5×5×5 k-mesh, 10×10×10 k-mesh for the density of states): 15 s on 16 vCPUs (Intel Xeon).", "r²SCAN+SOC single point with density of states (12 atoms, 5×5×5 k-mesh, 10×10×10 k-mesh for the density of states): 62 s on 16 vCPUs (Intel Xeon).", "Together these used 99 vCPU-minutes."]}}